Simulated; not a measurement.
{"formula": "HfZr3Sn2C2", "space_group": "P3m1", "property": "relaxed structure and formation energy", "method": {"name": "r²SCAN", "program": "dft", "known_error": "On alloys and other crystals with few anions or none in our tests, it missed measured formation enthalpies by 0.05 eV per atom and volumes by 1.5% on average. Its competing phases and elements may have used any of our builds. Put on one zero, their energies agreed within 0.13 meV per atom in nine of ten, but about one magnetic run in fifty ended in another state."}, "notes": ["A learned potential took the relaxation's first steps, and DFT finished it. No distortion of lower symmetry was looked for, except any that an order of spins or orbitals brings, so the crystal may be unstable against one.", "The values with spin–orbit coupling rest on a further run, with no atom moved. All the others leave it out.", "The hull is built from a list of measured and predicted phases of these elements, in the same method. Most of those were relaxed by a learned potential and then loosely by DFT, which in a few left the potential's cell as it was.", "In our tests the cohesive energies of 22 transition metals missed by 0.4 eV per atom on average, and a compound carries its elements' errors in proportion.", "The states at the Fermi level are averaged over about 0.1 eV.", "A label such as Zr1 counts that element's sites, in the structure's order.", "Our list of phases has no other structure of this formula, so none was compared.", "r²SCAN puts grey tin, the reference for Sn, about 0.1 eV per atom too far below white tin, the metal (against the real difference in Mehl et al., arXiv:2010.07168). So a metal's formation energy can be about 0.1 eV too high for each Sn atom, as our fit to measured intermetallics also finds, with a wide scatter. That changes its energy above the hull only where elemental Sn is a competing phase."], "values": {"formation_energy_eV_per_atom": -0.869, "energy_above_hull_meV_per_atom": 4, "cohesive_energy_eV_per_atom": 6.52, "band_gap_eV": 0.0, "states_at_fermi_level_per_eV_per_atom": 0.39, "unenhanced_sommerfeld_coefficient_mJ_per_K2_per_mol_of_atoms": 0.91, "density_g_per_cm3": 8.28, "volume_Å3_per_atom": 17.88, "magnetic_order": "none", "formation_energy_with_spin_orbit_eV_per_atom": -0.869, "band_gap_with_spin_orbit_eV": 0.0, "states_at_fermi_level_with_spin_orbit_per_eV_per_atom": 0.39, "dimensions_of_bonding": 3, "is_polar": true, "nearest_neighbours_Å": {"Hf–C": 2.28, "Zr–C": 2.31, "Hf–Sn": 3.07, "Zr–Sn": 3.1}, "neighbours": {"Hf": "3 C at 2.28 Å, 3 Sn at 3.07 Å, 3 Zr at 3.14 Å and 6 Hf at 3.36 Å", "Zr1 and Zr2": "3 C at 2.31 Å, 3 Sn at 3.10 Å and 9 Zr at 3.17 to 3.36 Å", "Zr3": "3 C at 2.33 Å, 3 Sn at 3.10 Å, 3 Hf at 3.14 Å and 6 Zr at 3.36 Å", "Sn1": "6 Zr at 3.10 Å and 6 Sn at 3.36 Å [anticuboctahedron]", "Sn2": "3 Hf at 3.07 Å, 3 Zr at 3.10 Å and 6 Sn at 3.36 Å [anticuboctahedron]", "C1": "6 Zr at 2.31 Å [CZr₆ octahedron, angles 87 to 93°]", "C2": "3 Hf at 2.28 Å and 3 Zr at 2.33 Å [CHf₃Zr₃ octahedron, angles 86 to 95°]"}, "lowest_mixture_of_other_formulas": [{"formula": "Zr2SnC", "space_group": "P6_3/mmc", "share_of_atoms": 0.667, "formation_energy_eV_per_atom": -0.879, "structure_is_from": "the Materials Project"}, {"formula": "Hf3SnC2", "space_group": "P6_3/mmc", "share_of_atoms": 0.25, "formation_energy_eV_per_atom": -0.948, "structure_is_by_analogy": true}, {"formula": "Zr5Sn4", "space_group": "P6_3/mcm", "share_of_atoms": 0.062, "formation_energy_eV_per_atom": -0.65, "structure_is_from": "the Materials Project"}, {"formula": "ZrSn2", "space_group": "Fddd", "share_of_atoms": 0.021, "formation_energy_eV_per_atom": -0.434, "structure_is_from": "the Materials Project"}], "energy_above_that_mixture_meV_per_atom": 4}, "structure": {"cell": {"a": 3.363, "c": 14.611}, "sites": [["Hf", "1a", 0, 0, 0], ["Zr", "1a", 0, 0, 0.3286], ["Zr", "1b", "1/3", "2/3", 0.5], ["Zr", "1b", "1/3", "2/3", 0.831], ["Sn", "1a", 0, 0, 0.6657], ["Sn", "1b", "1/3", "2/3", 0.1632], ["C", "1c", "2/3", "1/3", 0.4141], ["C", "1c", "2/3", "1/3", 0.9188]], "relaxed_in": "r²SCAN", "before_relaxation": {"source": "a calculated one from the Open Quantum Materials Database", "space_group": "P3m1", "cell": {"a": 3.365, "c": 14.715}, "sites": [["Hf", "1a", 0, 0, 0], ["Zr", "1a", 0, 0, 0.3308], ["Zr", "1b", "1/3", "2/3", 0.5022], ["Zr", "1b", "1/3", "2/3", 0.8313], ["Sn", "1a", 0, 0, 0.6667], ["Sn", "1b", "1/3", "2/3", 0.1656], ["C", "1c", "2/3", "1/3", 0.4164], ["C", "1c", "2/3", "1/3", 0.9194]]}}, "notes_on_the_results": {"notes": ["Through its 3 C, Hf shares edges with 3 Zr, and corners with 6 Hf (Hf–C–Hf 95°) and 3 Zr. Through their 3 C, Zr1 and Zr2 each share edges with 3 Zr, and corners with 9 Zr (Zr–C–Zr 93 to 180°). Through its 3 C, Zr3 shares edges with 3 Hf, and corners with 3 Hf and 6 Zr (Zr–C–Zr 93°). That count leaves out Sn.", "The formation energy is relative to hcp Hf, ω-Zr (lower in r²SCAN than its usual form), grey Sn and graphite.", "The relaxed crystal is itself among the listed phases, one from OQMD.", "No lower state came from starting with parallel spins."]}, "run_times": {"relaxation_and_ground_state": ["The learned potential PET-MAD, first guess at the structure, which DFT may not use (8 atoms): 19 s on 4 vCPUs (AMD EPYC).", "r²SCAN single point, 5 runs (8 atoms): from 12 s (324 k-points, light settings) to 24 s (900 k-points) on 4 vCPUs (AMD EPYC), summing to 86 s.", "r²SCAN relaxation (8 atoms, 288 k-points, 5 steps): 20 s on 4 vCPUs (AMD EPYC).", "r²SCAN relaxation (8 atoms, 900 k-points, 4 steps): 14 s on 16 vCPUs (AMD EPYC).", "r²SCAN single point with band energies (8 atoms, 432 k-points, bands at 200 k-points): 13 s on 16 vCPUs (AMD EPYC).", "r²SCAN single point with density of states (8 atoms, 162 k-points, 1,296-point k-mesh for the density of states): 22 s on 4 vCPUs (AMD EPYC).", "r²SCAN+SOC single point with density of states (8 atoms, 162 k-points, 1,296-point k-mesh for the density of states): 21 s on 16 vCPUs (AMD EPYC).", "Together these used 23 vCPU-minutes."]}}